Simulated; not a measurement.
{"formula": "ThIr", "space_group": "Cmcm", "property": "Bader charges", "method": {"name": "r²SCAN, with Bader's analysis of the density", "program": "our DFT code", "known_error": "In our tests on over 100 crystals, our DFT code's and VASP's mean charges of an element differed by 0.01 e in the median, and by about 0.3 e at most, in perchlorates, where our DFT code's match a calculation with all the electrons."}, "notes": ["A Bader charge is not an oxidation state: in a salt it's usually smaller, and in an alloy it also counts how the atoms share the space.", "Our own script averages the atoms' charges, and gives any maximum of the density on a bond between two like atoms of a non-metal or metalloid to those atoms.", "Electrons between the atoms, as in an electride, count as an atom's unless the density has a maximum there.", "The values leave out spin–orbit coupling."], "caution": "The crystal's structure or ground state is in some doubt; see the notes after the results.", "values": {"mean_charges_e": {"Th": 1.7, "Ir": -1.7}, "mean_basin_volumes_Å3": {"Th": 21.3, "Ir": 25.6}}, "structure": {"cell": {"a": 3.917, "b": 11.468, "c": 4.177}, "sites": [["Th", "4c", 0, 0.1365, 0.25], ["Ir", "4c", 0, 0.4018, 0.25]], "relaxed_in": "r²SCAN", "starting_structure": "a calculated one from the Materials Project"}, "ground_state": {"method": "r²SCAN", "program": "our DFT code", "energy_above_hull_meV_per_atom": 0, "magnetic_order": "none"}, "notes_on_the_results": {"notes": ["The remaining notes are on the crystal's structure and ground state.", "Learned potentials relaxed some other structures of this formula and put them higher, and DFT didn't calculate them, so one may still be lower."]}, "run_times": {"this_property": ["Our DFT code, r²SCAN single point with Bader charges (4 atoms, 2,112 k-points): 29 s on 4 vCPUs (AMD EPYC)."]}}